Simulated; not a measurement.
{"formula": "SnS2", "space_group": "I-42d", "property": "Mössbauer parameters", "of": {"nucleus": "119Sn"}, "method": {"name": "r²SCAN+rVV10", "program": "dft", "known_error": "In our tests its isomer shifts missed 27 measured ones by 0.12 mm/s on average, and its splittings were typically a quarter off, and too large for tin(II)."}, "notes": ["The parameters are for atoms at rest. Velocities are for the γ ray of 23.87 keV. The splitting has the sign of eQVzz, for the excited level's tabulated quadrupole moment Q of −132 mb (Stone, IAEA, INDC(NDS)-0833, 2021).", "The isomer shift is against CaSnO₃ or SnO₂, from the density at the nucleus by a straight line that is fitted to the measured shifts of 27 sites. How well it ranks similar crystals hasn't been tested.", "Spin–orbit coupling is left out, which can move the gradients at and beside Sn. In our tests it moved some heavy elements' by next to nothing, and Bi's in Bi₂Se₃ by over half.", "The remaining notes are on the crystal's structure and ground state.", "The gap in r²SCAN+rVV10 is typically 20 to 30% too narrow, by our tests."], "values": {"sites": {"Sn": {"isomer_shift_mm_per_s": 1.32, "quadrupole_splitting_mm_per_s": -0.08, "Vzz_1e21_V_per_m2": 1.02, "asymmetry": 0, "Vzz_axis": "along c"}}}, "structure": {"cell": {"a": 5.611, "c": 10.301}, "sites": [["Sn", "4a", 0, 0, 0], ["S", "8d", 0.2629, 0.25, 0.125]], "relaxed_in": "r²SCAN+rVV10", "starting_structure": "a calculated one from the Open Quantum Materials Database"}, "ground_state": {"method": "r²SCAN+rVV10", "program": "dft", "energy_above_hull_meV_per_atom": 108, "magnetic_order": "none"}, "notes_on_the_results": {"notes": ["By Löwdin's projections, Sn's valence shell holds 1.17 s and 1.96 p electrons, of which the p orbital along the axis of Vzz holds 0.66 electrons, and the two across it 0.65 each on average. These counts move charge from anions to cations, so they compare only between sites with like neighbours, and to about 0.03 electron. In our tests an imbalance of under 0.2 electron followed the gradient poorly. In a few test crystals an s electron was worth about +3.6 mm/s of shift, and a p electron −0.4.", "The remaining notes are on the crystal's structure and ground state.", "The crystal lies 108 meV per atom above another structure of this formula, a measured one (COD 7038079) in space group P-3m1."]}, "run_times": {"this_property": ["r²SCAN+rVV10 single point with electric field gradients (6 atoms, 245 k-points): 19 s on 4 vCPUs (Intel Xeon).", "r²SCAN+rVV10 single point (6 atoms, 245 k-points): 14 s on 4 vCPUs (AMD EPYC).", "Together these used 2.2 vCPU-minutes."]}}